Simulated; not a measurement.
{"formula": "KAlO2", "space_group": "Fd-3m", "property": "Bader charges", "method": {"name": "r²SCAN, with Bader's analysis of the density", "program": "our DFT code", "known_error": "In our tests on over 100 crystals, our DFT code's and VASP's mean charges of an element differed by 0.01 e in the median, and by about 0.3 e at most, in perchlorates, where our DFT code's match a calculation with all the electrons."}, "notes": ["A Bader charge is not an oxidation state: in a salt it's usually smaller, and in an alloy it also counts how the atoms share the space.", "Our own script averages the atoms' charges, and gives any maximum of the density on a bond between two like atoms of a non-metal or metalloid to those atoms.", "The remaining notes are on the crystal's structure and ground state.", "A real form can lie above another if it is made at high pressure or temperature. DFT can also misrank two forms, as r²SCAN puts rutile above anatase, and hcp Co above bcc.", "The gap in r²SCAN is typically 20 to 30% too narrow, by our tests."], "caution": "The crystal's structure or ground state is in some doubt; see the notes after the results.", "values": {"mean_charges_e": {"K": 0.87, "Al": 2.57, "O": -1.72}, "mean_basin_volumes_Å3": {"K": 21.4, "Al": 3.3, "O": 19.4}}, "structure": {"origin_choice": 2, "cell": {"a": 7.981}, "sites": [["K", "8a", 0.125, 0.125, 0.125], ["Al", "8b", 0.375, 0.375, 0.375], ["O", "16d", 0.5, 0.5, 0.5]], "relaxed_in": "r²SCAN", "starting_structure": "a calculated one from the Materials Project"}, "ground_state": {"method": "r²SCAN", "program": "our DFT code", "energy_above_hull_meV_per_atom": 80, "magnetic_order": "none"}, "notes_on_the_results": {"notes": ["The remaining notes are on the crystal's structure and ground state.", "The crystal lies 80 meV per atom above another structure of this formula, a measured one (COD 2105200) in space group Pbca."]}, "run_times": {"this_property": ["Our DFT code, r²SCAN single point with Bader charges (8 atoms, 7×7×7 k-mesh): 4 s on 4 vCPUs (AMD EPYC)."]}}